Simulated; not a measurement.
{"formula": "Ag2Sb3Te3Se2", "space_group": "I4/mmm", "property": "orbital make-up of the electronic states", "method": {"name": "r²SCAN+rVV10, with Löwdin's projections of the states", "program": "our DFT code", "known_error": "In our tests on 61 crystals, our DFT code and VASP agreed within 0.05 eV on a centre and 1 point on a share nine times in ten, but another choice of orbitals often changes a share by 10 to 60% of itself, and typically moves a centre by 0.1 eV, or by 0.3 for an early metal's d and 0.7 for a metal's p."}, "notes": ["Our DFT code projects the states on free atoms' orbitals, made orthogonal by Löwdin's method, and our own script averages over energy, so counts and shares are approximate.", "A shell's centre is the mean energy of the middle 80% of its filled states, over all its element's atoms, and its marks are the means around their 10% and 90% points. Its count includes its share of the bonds, so a formally empty shell has one too.", "Energies are from the Fermi level, and states are counted down to −12 eV, or −17 for Sb 5s, Sb 5p, Te 5s, Te 5p and Se 4p. A shell may have gaps between its marks, so its centre is a mean and needn't be a level. Weight in a distant band can pull a mark far out, and the centre too.", "Densities of states are of both spins, and are converged to about 5%, except beside narrow peaks and in dips. Those at the Fermi level are averaged over about 0.1 eV, so beside a steep edge they take in its tail.", "The rest of the states lies in shells that aren't named, such as most elements' outer s, or in no orbital, as between the atoms. Most metals' empty p shells aren't projected on, so their neighbours' counts and shares take in part of that weight.", "These states are calculated without spin–orbit coupling, which would split Sb 5p, Se 4p and Te 5p."], "structure": {"cell": {"a": 4.392, "c": 29.885}, "sites": [["Ag", "4d", 0, 0.5, 0.25], ["Sb", "2a", 0, 0, 0], ["Sb", "4e", 0, 0, 0.3885], ["Te", "2b", 0, 0, 0.5], ["Te", "4e", 0, 0, 0.105], ["Se", "4e", 0, 0, 0.3015]], "relaxed_in": "r²SCAN+rVV10", "starting_structure": "a calculated one from the Alexandria database"}, "values": {"filled_shells": {"Ag 4d": {"electrons_per_atom": 9.8, "centre_eV": -4.04, "lower_mark_eV": -5.2, "upper_mark_eV": -2.3}, "Sb 5s": {"electrons_per_atom": 1.9, "centre_eV": -9.17, "lower_mark_eV": -12.8, "upper_mark_eV": -2.9}, "Sb 5p": {"electrons_per_atom": 2.8, "centre_eV": null, "lower_mark_eV": null, "upper_mark_eV": -0.9}, "Te 5s": {"electrons_per_atom": 1.9, "centre_eV": -11.54, "lower_mark_eV": -12.8, "upper_mark_eV": -6.9}, "Te 5p": {"electrons_per_atom": 4.2, "centre_eV": -3.11, "lower_mark_eV": -6.6, "upper_mark_eV": -1.1}, "Se 4p": {"electrons_per_atom": 4.7, "centre_eV": -3.2, "lower_mark_eV": -5.8, "upper_mark_eV": -0.8}}, "states_at_the_fermi_level_per_eV_per_atom": 0.3, "mean_states_per_eV_per_atom_in_ranges_from_the_fermi_level": {"−1.5 to 0 eV": 0.51, "−0.3 to 0 eV": 0.35, "0 to 0.3 eV": 0.28, "0 to 1.5 eV": 0.31}, "shares_at_the_fermi_level_percent": {"Sb 5p": 58, "Te 5p": 16, "Se 4p": 10, "Te 5s": 6, "Ag 4d": 3, "Sb 5s": 2, "the rest": 5}, "states_at_the_fermi_level_per_eV_per_atom_of_its_element": {"Ag 4d": 0.045, "Sb 5s": 0.023, "Sb 5p": 0.59, "Te 5s": 0.061, "Te 5p": 0.16, "Se 4p": 0.16}}, "ground_state": {"method": "r²SCAN+rVV10", "program": "our DFT code", "energy_above_hull_meV_per_atom": 93, "magnetic_order": "none"}, "notes_on_the_results": {"notes": ["Part of Sb 5p lies far down, among the s bands, which pull its lower mark down to −9.3 eV, and can pull its centre too, which comes out at −3.86 eV, so neither is given as a value.", "Within 1.5 eV of the Fermi level the density of states, per eV and atom and averaged over about 0.1 eV, is highest (0.88) at −1.40 eV. Within 1.5 eV of the Fermi level it is lowest (0.26) at −0.45 eV."]}, "run_times": {"this_property": ["Our DFT code, r²SCAN+rVV10 single point with density of states (10 atoms, 8×8×8 k-mesh, 15×15×15 k-mesh for the density of states): 29 s on 16 vCPUs (AMD EPYC)."]}}